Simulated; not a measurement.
{"material": "amorphous Ho₂O₃ on Ge₇Sn", "family": "amorphous insulators on silicon, germanium and other cubic channels", "design": {"channel": "Ge7Sn", "host": "Ho", "guest": null, "share": 0.3, "nitrogen": 0}, "what": "one periodic stack of amorphous Ho₂O₃ and Ge₇Sn(001), with two interfaces", "formula": "Ho50Sn12Ge76O91", "method": "A stack is periodic, with two abrupt interfaces on Ge₇Sn(001), and has no native oxide, interlayer, hydrogen or fixed charge. The insulator has just enough extra anions to take the electrons of the faces' cut bonds. The channel is an unstrained, ordered cell of eight atoms, and not a random alloy. The insulator was melted and quenched between the faces by the learned potential PET-MAD, with every mass set to 25 u, under restraints that keep the channel whole, its back bonds free of anions, the anions apart and the film unpolarised. Then r²SCAN relaxed it for up to about eight steps at one k-point, with the channel's inner planes held, and lined up the two sides by the potentials at their atoms. The insulator's edges are medians over 6 cells of the glass alone, which PET-MAD quenched and r²SCAN relaxed. They are from PBE0 with 1/ε∞ of exact exchange, in one snapshot of PET-MAD's zero-point and 300 K vibrations. The channel's edges are HSE06's at r²SCAN's lattice, with the valence edge raised as spin–orbit coupling raises r²SCAN's. The code is our DFT code, but for the channel's lattice and spin–orbit shift and the glass's ε∞, which are VASP's.", "check_against_measurements": {"summary": "This method failed its check, against internal photoemission from one group on 12 channels and photoemission from seven groups on silicon. Between channels, a change in the insulator's conduction edge over the channel's valence edge was 0.68 eV off (root mean square), where 0.5 was allowed and predicting no change gives 0.70. A change of insulator was 0.69 eV off for electrons, against 0.64, and 0.87 for holes, against 0.92. Without silica, both were about twice as far off as predicting no change. Against internal photoemission, the conduction edges of insulators other than silica lay 0.5 eV too low on silicon, on average, and 0.5 eV too high on germanium. Barriers for holes were 0.7 eV too high on average, and Al₂O₃'s and HfO₂'s on silicon 0.9 to 2.3 eV too high. Nine of the alloy channels weren't compared, SiGe among them. The channel's gap, which the barrier for electrons subtracts, is unchecked, as are the density, the permittivity and the bonds.", "properties": {}}, "known_limit": "Where our DFT code holds a lanthanide's 4f shell in the core, it uses pslibrary's PAW files with an added f projector. That projector was set by agreement with VASP, so a repeat in VASP isn't wholly independent.", "caveats": ["The potential feels no long-range field, and it sets where the ions near the interface end up, and so the interface's dipole. Melting eight pairs again in r²SCAN moved their mean barriers by up to 0.7 eV, and the standard errors leave that out.", "A stack has a gap if r²SCAN gives it over 0.3 eV at its one k-point. The others are averaged in, and the mean is unsound if they are the majority.", "The learned potential treated Ho as Y. DFT has Ho with its 4f shell in the core, so the edges leave out any 4f levels.", "By our own rule, a cell is partly crystallised if its cations' strongest Bragg peak is over half a perfect crystal's. Glassy ones have 0.15 to 0.4 of it, and some lie between.", "The hybrid's gaps of these glasses can miss those of real films by about 2 eV either way. Silica's is 9.9 eV against a measured 8.9 (Afanas'ev and Stesmans, 2000)."], "caution": "Some of these results are doubtful; see the notes after them.", "this_stack": {"electron_barrier_ev": 2.244, "hole_barrier_ev": 2.981, "r2scan_gap_at_one_k_point_ev": 0.319}, "mean_of_all_stacks": {"electron_barrier_ev": 2.734, "hole_barrier_ev": 2.49, "percent_with_a_gap": 100.0}, "partly_crystallised": false, "strongest_bragg_peak_of_the_cations": 0.377, "mean_atom_of_the_channel_faces": {"bonds_to_insulator_anions": 2.062, "bonds_to_insulator_cations": 0.0, "bonds_along_the_face": 0.0, "share_with_under_four_bonds": 0.0}, "largest_force_left_ev_angstrom": 0.203, "quench_ps": 13.8, "structure_from_learned_potential": {"lattice_angstrom": [[11.592, 0.0, 0.0], [0.0, 11.592, 0.0], [0.0, 0.0, 32.774]], "sites_fractional": [["Ge", 0.9741, 0.975, 0.4511], ["Ge", 0.2755, 0.2784, 0.4379], ["Ge", 0.046, 0.5327, 0.4396], ["Ge", 0.2211, 0.7569, 0.4477], ["Ge", 0.5309, 0.0451, 0.4573], ["Ge", 0.7535, 0.2454, 0.4697], ["Ge", 0.4933, 0.4832, 0.4528], ["Ge", 0.7581, 0.7617, 0.447], ["Ge", 0.1426, 0.3912, 0.395], ["Sn", 0.3897, 0.1219, 0.3987], ["Ge", 0.1105, 0.8775, 0.3994], ["Sn", 0.3805, 0.6375, 0.4067], ["Ge", 0.6344, 0.3653, 0.4056], ["Sn", 0.87, 0.1422, 0.4071], ["Ge", 0.6248, 0.8904, 0.4071], ["Sn", 0.8761, 0.6255, 0.3982], ["Ge", 0.0075, 0.2592, 0.3567], ["Ge", 0.244, 0.9955, 0.3559], ["Ge", 0.0021, 0.7548, 0.3523], ["Ge", 0.2621, 0.5121, 0.3529], ["Ge", 0.5105, 0.2605, 0.3541], ["Ge", 0.7497, 0.0036, 0.3577], ["Ge", 0.5084, 0.7624, 0.358], ["Ge", 0.741, 0.4919, 0.3558], ["Ge", 0.125, 0.125, 0.3109], ["Ge", 0.375, 0.375, 0.3109], ["Ge", 0.125, 0.625, 0.3109], ["Ge", 0.375, 0.875, 0.3109], ["Ge", 0.625, 0.125, 0.3109], ["Ge", 0.875, 0.375, 0.3109], ["Ge", 0.625, 0.625, 0.3109], ["Ge", 0.875, 0.875, 0.3109], ["Ge", 0.0041, 0.9959, 0.2682], ["Ge", 0.2459, 0.2541, 0.2682], ["Ge", 0.0041, 0.4959, 0.2682], ["Ge", 0.2459, 0.7541, 0.2682], ["Ge", 0.5041, 0.9959, 0.2682], ["Ge", 0.7459, 0.2541, 0.2682], ["Ge", 0.5041, 0.4959, 0.2682], ["Ge", 0.7459, 0.7541, 0.2682], ["Ge", 0.125, 0.375, 0.2225], ["Sn", 0.375, 0.125, 0.2225], ["Ge", 0.125, 0.875, 0.2225], ["Sn", 0.375, 0.625, 0.2225], ["Ge", 0.625, 0.375, 0.2225], ["Sn", 0.875, 0.125, 0.2225], ["Ge", 0.625, 0.875, 0.2225], ["Sn", 0.875, 0.625, 0.2225], ["Ge", 0.0041, 0.2541, 0.1768], ["Ge", 0.2459, 0.9959, 0.1768], ["Ge", 0.0041, 0.7541, 0.1768], ["Ge", 0.2459, 0.4959, 0.1768], ["Ge", 0.5041, 0.2541, 0.1768], ["Ge", 0.7459, 0.9959, 0.1768], ["Ge", 0.5041, 0.7541, 0.1768], ["Ge", 0.7459, 0.4959, 0.1768], ["Ge", 0.125, 0.125, 0.1341], ["Ge", 0.375, 0.375, 0.1341], ["Ge", 0.125, 0.625, 0.1341], ["Ge", 0.375, 0.875, 0.1341], ["Ge", 0.625, 0.125, 0.1341], ["Ge", 0.875, 0.375, 0.1341], ["Ge", 0.625, 0.625, 0.1341], ["Ge", 0.875, 0.875, 0.1341], ["Ge", 0.0017, 0.995, 0.0921], ["Ge", 0.2511, 0.2564, 0.0924], ["Ge", 0.0004, 0.5013, 0.0896], ["Ge", 0.2583, 0.7483, 0.0905], ["Ge", 0.512, 0.9859, 0.0912], ["Ge", 0.7518, 0.251, 0.0906], ["Ge", 0.5058, 0.4927, 0.0894], ["Ge", 0.7607, 0.7446, 0.0883], ["Ge", 0.1328, 0.3832, 0.049], ["Sn", 0.3893, 0.1286, 0.0499], ["Ge", 0.1341, 0.8791, 0.0516], ["Sn", 0.3919, 0.6271, 0.0394], ["Ge", 0.6285, 0.3659, 0.0454], ["Sn", 0.8819, 0.1246, 0.043], ["Ge", 0.6395, 0.8679, 0.0447], ["Sn", 0.8898, 0.6247, 0.0341], ["Ge", 0.044, 0.238, 0.0047], ["Ge", 0.2382, 0.0196, 0.0094], ["Ge", 0.0598, 0.7554, 0.9968], ["Ge", 0.2319, 0.5168, 0.999], ["Ge", 0.5315, 0.2221, 0.9989], ["Ge", 0.7362, 0.0097, 0.9979], ["Ge", 0.5633, 0.7182, 0.9948], ["Ge", 0.7409, 0.4797, 0.9953], ["O", 0.7464, 0.9928, 0.7914], ["O", 0.5569, 0.4911, 0.8025], ["Ho", 0.5398, 0.0975, 0.5586], ["O", 0.1556, 0.6427, 0.9777], ["O", 0.9203, 0.2785, 0.6873], ["O", 0.7285, 0.5351, 0.5716], ["O", 0.4434, 0.6626, 0.7282], ["O", 0.9463, 0.9093, 0.572], ["Ho", 0.7277, 0.4173, 0.8171], ["O", 0.934, 0.3716, 0.5598], ["O", 0.4501, 0.0112, 0.5013], ["Ho", 0.9662, 0.351, 0.629], ["O", 0.6998, 0.2463, 0.7939], ["Ho", 0.9618, 0.9548, 0.6377], ["O", 0.5963, 0.2041, 0.6711], ["Ho", 0.8581, 0.5313, 0.5221], ["Ho", 0.4029, 0.8293, 0.8398], ["O", 0.1625, 0.22, 0.7287], ["Ho", 0.9299, 0.897, 0.9093], ["O", 0.1169, 0.8456, 0.6543], ["O", 0.5857, 0.9723, 0.7075], ["O", 0.0247, 0.5411, 0.9017], ["O", 0.6511, 0.774, 0.7568], ["Ho", 0.107, 0.1136, 0.8429], ["O", 0.7283, 0.1244, 0.5773], ["O", 0.7291, 0.3782, 0.4964], ["Ho", 0.2071, 0.5871, 0.9015], ["Ho", 0.4159, 0.3645, 0.5355], ["Ho", 0.3984, 0.1081, 0.856], ["O", 0.64, 0.8299, 0.5641], ["Ho", 0.1993, 0.2792, 0.9238], ["O", 0.7782, 0.9424, 0.9523], ["Ho", 0.1051, 0.7888, 0.5453], ["Ho", 0.2408, 0.2111, 0.6046], ["O", 0.9948, 0.4544, 0.4819], ["O", 0.9395, 0.6912, 0.5373], ["O", 0.4865, 0.2786, 0.9529], ["Ho", 0.29, 0.113, 0.7634], ["O", 0.7798, 0.5381, 0.8703], ["Ho", 0.9405, 0.094, 0.5527], ["Ho", 0.2519, 0.5182, 0.6049], ["O", 0.1092, 0.7516, 0.7418], ["O", 0.3612, 0.1785, 0.5519], ["O", 0.7261, 0.687, 0.4942], ["O", 0.0756, 0.2978, 0.8753], ["O", 0.7635, 0.3917, 0.9522], ["O", 0.2716, 0.221, 0.8191], ["O", 0.2542, 0.0692, 0.6457], ["O", 0.785, 0.5316, 0.7688], ["Ho", 0.6084, 0.8794, 0.6303], ["O", 0.4374, 0.8145, 0.6598], ["O", 0.0437, 0.9956, 0.4983], ["O", 0.4326, 0.9582, 0.8936], ["O", 0.1573, 0.1414, 0.9856], ["O", 0.1732, 0.6817, 0.5948], ["O", 0.032, 0.543, 0.8085], ["O", 0.3826, 0.3684, 0.4657], ["Ho", 0.1226, 0.3827, 0.8139], ["O", 0.654, 0.5975, 0.9733], ["O", 0.2381, 0.9508, 0.8446], ["O", 0.5879, 0.7867, 0.8586], ["O", 0.4939, 0.2745, 0.8623], ["Ho", 0.2577, 0.6198, 0.7445], ["Ho", 0.2209, 0.375, 0.6987], ["O", 0.6259, 0.1505, 0.4837], ["O", 0.1282, 0.6415, 0.4667], ["O", 0.2994, 0.7559, 0.7912], ["O", 0.7887, 0.2981, 0.8712], ["Ho", 0.2446, 0.046, 0.5153], ["O", 0.6056, 0.509, 0.6829], ["O", 0.2372, 0.1155, 0.8984], ["O", 0.8826, 0.6893, 0.6896], ["O", 0.2652, 0.458, 0.8571], ["Ho", 0.6133, 0.1275, 0.7544], ["Ho", 0.2415, 0.9072, 0.9123], ["Ho", 0.0596, 0.6528, 0.6624], ["Ho", 0.9397, 0.6456, 0.8554], ["O", 0.8584, 0.195, 0.506], ["O", 0.3224, 0.9709, 0.718], ["Ho", 0.289, 0.8998, 0.6245], ["Ho", 0.4018, 0.3883, 0.8177], ["O", 0.7554, 0.3563, 0.6286], ["Ho", 0.781, 0.9253, 0.72], ["O", 0.3039, 0.9344, 0.9735], ["O", 0.3083, 0.7411, 0.8902], ["O", 0.5635, 0.7779, 0.946], ["O", 0.6261, 0.6878, 0.6279], ["Ho", 0.9197, 0.3875, 0.9081], ["O", 0.4516, 0.9973, 0.7991], ["O", 0.8546, 0.8756, 0.4702], ["O", 0.3721, 0.2923, 0.6518], ["O", 0.2584, 0.4537, 0.9509], ["O", 0.5551, 0.2969, 0.5736], ["O", 0.2141, 0.9357, 0.5669], ["O", 0.9513, 0.5374, 0.6297], ["Ho", 0.9747, 0.1692, 0.7357], ["O", 0.777, 0.9471, 0.6528], ["O", 0.6312, 0.1122, 0.976], ["O", 0.1155, 0.0065, 0.778], ["Ho", 0.1382, 0.9197, 0.7157], ["Ho", 0.6316, 0.2529, 0.9074], ["O", 0.1127, 0.1703, 0.5552], ["Ho", 0.5518, 0.3573, 0.6402], ["O", 0.8023, 0.7782, 0.8848], ["Ho", 0.8105, 0.8243, 0.5366], ["O", 0.4397, 0.1943, 0.7385], ["O", 0.06, 0.7889, 0.8723], ["Ho", 0.0887, 0.3297, 0.5211], ["O", 0.9506, 0.0374, 0.8682], ["Ho", 0.7691, 0.565, 0.6427], ["Ho", 0.6138, 0.5853, 0.747], ["O", 0.6663, 0.0865, 0.8798], ["Ho", 0.811, 0.137, 0.8333], ["O", 0.1963, 0.2176, 0.4785], ["Ho", 0.7355, 0.8234, 0.8136], ["O", 0.4435, 0.5317, 0.597], ["O", 0.1529, 0.3661, 0.6344], ["O", 0.2816, 0.5639, 0.6715], ["O", 0.9115, 0.7617, 0.7989], ["O", 0.2398, 0.3985, 0.5533], ["Ho", 0.4308, 0.1113, 0.6755], ["O", 0.9841, 0.2232, 0.8018], ["O", 0.7812, 0.1119, 0.7221], ["Ho", 0.9466, 0.6194, 0.7512], ["O", 0.232, 0.8358, 0.493], ["Ho", 0.5837, 0.6377, 0.5595], ["Ho", 0.7759, 0.1679, 0.6576], ["Ho", 0.6668, 0.658, 0.901], ["Ho", 0.7445, 0.3082, 0.5617], ["O", 0.2748, 0.4406, 0.7669], ["O", 0.5054, 0.5227, 0.5056], ["Ho", 0.4632, 0.6303, 0.661], ["O", 0.0585, 0.8538, 0.9558], ["O", 0.9681, 0.9892, 0.7051], ["O", 0.0265, 0.3074, 0.9575], ["O", 0.0899, 0.5271, 0.7149], ["Ho", 0.1223, 0.8331, 0.8087], ["Ho", 0.6078, 0.9331, 0.9095], ["O", 0.9461, 0.1343, 0.6193], ["O", 0.4792, 0.0129, 0.6137], ["Ho", 0.465, 0.8555, 0.735]]}, "structure_after_r2scan": {"lattice_angstrom": [[11.592, 0.0, 0.0], [0.0, 11.592, 0.0], [0.0, 0.0, 32.774]], "sites_fractional": [["Ge", 0.9698, 0.9609, 0.4499], ["Ge", 0.2623, 0.2673, 0.4385], ["Ge", 0.038, 0.5301, 0.4406], ["Ge", 0.218, 0.7515, 0.4462], ["Ge", 0.5275, 0.0412, 0.4557], ["Ge", 0.7603, 0.2323, 0.4671], ["Ge", 0.485, 0.4615, 0.4545], ["Ge", 0.7581, 0.7529, 0.4424], ["Ge", 0.1386, 0.3899, 0.3961], ["Sn", 0.3855, 0.1212, 0.3983], ["Ge", 0.109, 0.8701, 0.3982], ["Sn", 0.3817, 0.6283, 0.4092], ["Ge", 0.6329, 0.3546, 0.4057], ["Sn", 0.8747, 0.1321, 0.4063], ["Ge", 0.6218, 0.884, 0.4066], ["Sn", 0.875, 0.618, 0.3954], ["Ge", 0.0066, 0.258, 0.3561], ["Ge", 0.2419, 0.9927, 0.3553], ["Ge", 0.0005, 0.7515, 0.3509], ["Ge", 0.2602, 0.5095, 0.3534], ["Ge", 0.5078, 0.2595, 0.3532], ["Ge", 0.7474, 0.9998, 0.3571], ["Ge", 0.5041, 0.7576, 0.3577], ["Ge", 0.7339, 0.4859, 0.3545], ["Ge", 0.125, 0.125, 0.3109], ["Ge", 0.375, 0.375, 0.3109], ["Ge", 0.125, 0.625, 0.3109], ["Ge", 0.375, 0.875, 0.3109], ["Ge", 0.625, 0.125, 0.3109], ["Ge", 0.875, 0.375, 0.3109], ["Ge", 0.625, 0.625, 0.3109], ["Ge", 0.875, 0.875, 0.3109], ["Ge", 0.0041, 0.9959, 0.2682], ["Ge", 0.2459, 0.2541, 0.2682], ["Ge", 0.0041, 0.4959, 0.2682], ["Ge", 0.2459, 0.7541, 0.2682], ["Ge", 0.5041, 0.9959, 0.2682], ["Ge", 0.7459, 0.2541, 0.2682], ["Ge", 0.5041, 0.4959, 0.2682], ["Ge", 0.7459, 0.7541, 0.2682], ["Ge", 0.125, 0.375, 0.2225], ["Sn", 0.375, 0.125, 0.2225], ["Ge", 0.125, 0.875, 0.2225], ["Sn", 0.375, 0.625, 0.2225], ["Ge", 0.625, 0.375, 0.2225], ["Sn", 0.875, 0.125, 0.2225], ["Ge", 0.625, 0.875, 0.2225], ["Sn", 0.875, 0.625, 0.2225], ["Ge", 0.0041, 0.2541, 0.1768], ["Ge", 0.2459, 0.9959, 0.1768], ["Ge", 0.0041, 0.7541, 0.1768], ["Ge", 0.2459, 0.4959, 0.1768], ["Ge", 0.5041, 0.2541, 0.1768], ["Ge", 0.7459, 0.9959, 0.1768], ["Ge", 0.5041, 0.7541, 0.1768], ["Ge", 0.7459, 0.4959, 0.1768], ["Ge", 0.125, 0.125, 0.1341], ["Ge", 0.375, 0.375, 0.1341], ["Ge", 0.125, 0.625, 0.1341], ["Ge", 0.375, 0.875, 0.1341], ["Ge", 0.625, 0.125, 0.1341], ["Ge", 0.875, 0.375, 0.1341], ["Ge", 0.625, 0.625, 0.1341], ["Ge", 0.875, 0.875, 0.1341], ["Ge", 0.9987, 0.9943, 0.0911], ["Ge", 0.2502, 0.2573, 0.0916], ["Ge", 0.9993, 0.5, 0.0887], ["Ge", 0.2557, 0.7468, 0.0904], ["Ge", 0.5084, 0.9887, 0.0911], ["Ge", 0.7527, 0.2486, 0.0902], ["Ge", 0.5021, 0.4934, 0.0895], ["Ge", 0.7563, 0.7485, 0.0877], ["Ge", 0.1253, 0.3759, 0.0464], ["Sn", 0.386, 0.1289, 0.048], ["Ge", 0.1291, 0.8732, 0.0512], ["Sn", 0.3781, 0.6176, 0.0375], ["Ge", 0.628, 0.3678, 0.047], ["Sn", 0.8749, 0.1181, 0.0393], ["Ge", 0.6307, 0.8688, 0.0431], ["Sn", 0.8818, 0.6245, 0.0337], ["Ge", 0.0434, 0.2252, 0.0012], ["Ge", 0.2367, 0.01, 0.0105], ["Ge", 0.0475, 0.7542, 0.9954], ["Ge", 0.2148, 0.5109, 0.9947], ["Ge", 0.5294, 0.2321, 0.9995], ["Ge", 0.7214, 0.0074, 0.9929], ["Ge", 0.5484, 0.7148, 0.9954], ["Ge", 0.7325, 0.4811, 0.9954], ["O", 0.7086, 0.9605, 0.7903], ["O", 0.5091, 0.4576, 0.7981], ["Ho", 0.5158, 0.0897, 0.5605], ["O", 0.1341, 0.6364, 0.9743], ["O", 0.8887, 0.253, 0.6859], ["O", 0.7076, 0.5166, 0.5699], ["O", 0.3983, 0.6315, 0.7262], ["O", 0.9195, 0.8928, 0.5694], ["Ho", 0.6762, 0.3879, 0.8162], ["O", 0.9078, 0.3573, 0.5598], ["O", 0.4458, 0.0177, 0.5006], ["Ho", 0.9375, 0.3297, 0.6277], ["O", 0.6592, 0.2125, 0.7949], ["Ho", 0.9274, 0.9281, 0.6354], ["O", 0.5635, 0.1672, 0.6547], ["Ho", 0.8419, 0.5165, 0.5209], ["Ho", 0.3585, 0.8081, 0.8396], ["O", 0.1269, 0.1978, 0.7289], ["Ho", 0.902, 0.8647, 0.906], ["O", 0.0786, 0.814, 0.6535], ["O", 0.5517, 0.9456, 0.7058], ["O", 0.9803, 0.5111, 0.9002], ["O", 0.6067, 0.7416, 0.7548], ["Ho", 0.0768, 0.0848, 0.8407], ["O", 0.7111, 0.116, 0.5694], ["O", 0.7265, 0.363, 0.494], ["Ho", 0.1562, 0.5832, 0.8996], ["Ho", 0.3795, 0.3547, 0.5378], ["Ho", 0.3727, 0.0909, 0.8541], ["O", 0.6253, 0.7904, 0.5634], ["Ho", 0.1817, 0.2839, 0.9101], ["O", 0.7527, 0.936, 0.9466], ["Ho", 0.0898, 0.7814, 0.5387], ["Ho", 0.2087, 0.1829, 0.6059], ["O", 0.9846, 0.4501, 0.4822], ["O", 0.9257, 0.6749, 0.5365], ["O", 0.4823, 0.2928, 0.9544], ["Ho", 0.26, 0.0848, 0.7603], ["O", 0.72, 0.5206, 0.8644], ["Ho", 0.9123, 0.0757, 0.5522], ["Ho", 0.2064, 0.5069, 0.6015], ["O", 0.0663, 0.7218, 0.7399], ["O", 0.3341, 0.1657, 0.5549], ["O", 0.7249, 0.6702, 0.4872], ["O", 0.0389, 0.267, 0.8693], ["O", 0.7559, 0.3913, 0.9532], ["O", 0.2427, 0.1964, 0.8158], ["O", 0.2303, 0.0355, 0.6442], ["O", 0.7379, 0.4955, 0.7677], ["Ho", 0.5791, 0.8458, 0.6269], ["O", 0.407, 0.786, 0.6589], ["O", 0.0335, 0.9766, 0.4982], ["O", 0.4023, 0.9386, 0.8906], ["O", 0.1488, 0.1205, 0.9857], ["O", 0.1831, 0.6868, 0.5859], ["O", 0.9818, 0.5045, 0.8081], ["O", 0.3682, 0.3535, 0.4676], ["Ho", 0.0772, 0.3486, 0.8085], ["O", 0.6381, 0.5941, 0.9733], ["O", 0.1945, 0.9228, 0.8455], ["O", 0.5467, 0.7626, 0.8568], ["O", 0.4566, 0.2602, 0.8631], ["Ho", 0.2161, 0.5931, 0.7456], ["Ho", 0.1857, 0.35, 0.6971], ["O", 0.634, 0.1384, 0.4784], ["O", 0.1159, 0.6446, 0.4664], ["O", 0.2474, 0.7201, 0.7952], ["O", 0.7565, 0.2734, 0.8708], ["Ho", 0.2249, 0.0365, 0.5159], ["O", 0.5623, 0.4793, 0.6814], ["O", 0.215, 0.1039, 0.8949], ["O", 0.8392, 0.6468, 0.6909], ["O", 0.2174, 0.4266, 0.86], ["Ho", 0.5724, 0.0869, 0.7585], ["Ho", 0.2228, 0.9038, 0.9148], ["Ho", 0.0191, 0.6261, 0.6698], ["Ho", 0.8894, 0.6087, 0.8537], ["O", 0.8754, 0.1891, 0.501], ["O", 0.2842, 0.934, 0.7188], ["Ho", 0.2502, 0.8605, 0.6214], ["Ho", 0.3541, 0.3669, 0.8185], ["O", 0.7276, 0.3389, 0.628], ["Ho", 0.7436, 0.9058, 0.7177], ["O", 0.2979, 0.9248, 0.9733], ["O", 0.2697, 0.7296, 0.8911], ["O", 0.5356, 0.7684, 0.9458], ["O", 0.5862, 0.6519, 0.627], ["Ho", 0.8962, 0.3516, 0.9086], ["O", 0.4141, 0.9828, 0.7983], ["O", 0.8495, 0.8646, 0.4687], ["O", 0.3395, 0.2626, 0.6524], ["O", 0.2287, 0.4507, 0.9457], ["O", 0.5293, 0.2864, 0.5712], ["O", 0.1856, 0.9259, 0.5658], ["O", 0.9279, 0.5159, 0.6297], ["Ho", 0.9413, 0.1412, 0.7336], ["O", 0.7446, 0.9171, 0.6504], ["O", 0.6236, 0.1208, 0.9739], ["O", 0.084, 0.9788, 0.7763], ["Ho", 0.1006, 0.8899, 0.7152], ["Ho", 0.6003, 0.2317, 0.9057], ["O", 0.0857, 0.1512, 0.5551], ["Ho", 0.5124, 0.3317, 0.6376], ["O", 0.7613, 0.7551, 0.8843], ["Ho", 0.7926, 0.8, 0.5337], ["O", 0.412, 0.1554, 0.7331], ["O", 0.0181, 0.74, 0.8702], ["Ho", 0.054, 0.3039, 0.5186], ["O", 0.9212, 0.9998, 0.8634], ["Ho", 0.7369, 0.5352, 0.6421], ["Ho", 0.57, 0.5533, 0.7448], ["O", 0.6242, 0.0679, 0.876], ["Ho", 0.7772, 0.1111, 0.8322], ["O", 0.1804, 0.2038, 0.4781], ["Ho", 0.6924, 0.7891, 0.8108], ["O", 0.3997, 0.4983, 0.5959], ["O", 0.1217, 0.3387, 0.6341], ["O", 0.2324, 0.5452, 0.6689], ["O", 0.8662, 0.7246, 0.7978], ["O", 0.2006, 0.3863, 0.5512], ["Ho", 0.406, 0.0767, 0.6714], ["O", 0.9464, 0.1919, 0.7989], ["O", 0.7392, 0.0887, 0.7203], ["Ho", 0.8994, 0.5826, 0.7528], ["O", 0.2271, 0.8354, 0.4906], ["Ho", 0.5564, 0.6111, 0.5608], ["Ho", 0.7476, 0.1483, 0.6563], ["Ho", 0.626, 0.6373, 0.9013], ["Ho", 0.717, 0.301, 0.5601], ["O", 0.2345, 0.416, 0.7675], ["O", 0.4904, 0.5011, 0.5073], ["Ho", 0.4209, 0.5994, 0.6593], ["O", 0.0415, 0.8448, 0.9516], ["O", 0.9313, 0.9645, 0.7033], ["O", 0.0234, 0.2851, 0.9524], ["O", 0.0514, 0.4952, 0.7178], ["Ho", 0.0803, 0.805, 0.8094], ["Ho", 0.5803, 0.9071, 0.904], ["O", 0.9138, 0.108, 0.6189], ["O", 0.4571, 0.9769, 0.6085], ["Ho", 0.4304, 0.8222, 0.7282]]}, "definitions": "The barrier for holes is the channel's valence edge less the insulator's, and that for electrons is the insulator's conduction edge less the channel's. By our own rule, the glass's valence edge passes over one filled level for every 20 anions, which in oxides usually puts it 0.2 to 0.7 eV under the highest, and with nitrogen can put it further. Its conduction edge passes over up to as many empty levels that are spread over fewer than ten atoms.", "notes_on_the_results": {"caveats": ["The channel has next to no gap in this calculation, and any that the real one has would lower the barrier for electrons."]}, "run_times": ["r²SCAN and HSE06 on the channel's crystal in our DFT code (8 atoms): 55 s on 16 vCPUs (Intel Xeon).", "melt, quench and vibrations of the glass with PET-MAD, 6 runs (95 atoms): 888 to 1,069 s each on 4 vCPUs (Intel Xeon).", "r²SCAN relaxation of the glass in our DFT code, 6 runs (95 atoms): 86 to 418 s each on 16 vCPUs (AMD EPYC).", "levels of the glass in our DFT code, once with HSE06 and twice with dielectric-dependent PBE0, 6 runs (95 atoms): 182 to 625 s each on 16 vCPUs (AMD EPYC, Intel Xeon).", "melt and quench of the insulator on the channel with PET-MAD, 10 runs (229 atoms): 787 to 1,565 s each on 16 vCPUs (AMD EPYC, Intel Xeon).", "r²SCAN relaxation of the stack in our DFT code, 10 runs (229 atoms): 390 to 1,301 s each on 16 vCPUs (AMD EPYC, Intel Xeon)."]}